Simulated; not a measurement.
{"material": "rutile TiO₂ with 1 Ta for Ti and 1 N for O in 8 formula units, in the lowest arrangement found, stress-free", "wanted": "its energy against competing phases", "series": ["rutile TiO₂ with 1 M for Ti and 1 N for O in 8 formula units, in the lowest arrangement found, stress-free: M changes", "rutile TiO₂ with n times 1 Ta for Ti and 1 N for O, in the lowest arrangement found, stress-free: the share changes"], "method": "Plane-wave PAW DFT in VASP 6.6.1 (a patched build, r10), at 0 K and without spin, in a neutral periodic cell, Ti₇TaO₁₅N. It has a cutoff of 600 eV, mostly the GW potentials, a correction for Pulay stress, and 16 k-points, moved a quarter of a step off Γ. The learned potential PET-MAD relaxed all 5 distinct arrangements of the added and missing atoms. It then searched for distortions from 184 shaken starts, and PBEsol relaxed its lowest 6 minima and went on from the lowest. The arrangements had two searches, of which the second and longer favoured symmetric ones, and replaced the first only if PBEsol put it 3 meV per formula unit lower. Each functional relaxed the atoms and the lattice itself, and went on downhill wherever a vibration at Γ was unstable, alone or with a strain, whose stiffness was taken from the learned potential. So only distortions with this cell's period were tried. Each other phase has its own search and relaxations, in a cell and on a k-mesh of its own. The α-PbO₂-type cell had no test of its vibrations in DFT. HSE06's energies are for the r²SCAN+rVV10 structures, as PBEsol's on a fine k-mesh plus the hybrid's change from it on a coarse one.", "definitions": "A formula unit is that of the undoped host, TiO₂, with its share of any added or missing atoms. Energies have no zero-point or thermal part, and no surfaces. A cell's framework is the bonds of the cations on Ti's sites, up to 1.3 times each one's mean length. The cell counts as its phase while it keeps most of the ideal framework's bonds, gains few others, and keeps roughly its shape, so it may be tilted, distorted, or rebuilt around a dopant. Coordinations are Hoppe's effective ones.", "known_errors": ["Against measurements, where the first method is judged by marks that were set beforehand.", "The enthalpy from undoped rutile to anatase, brookite and α-PbO₂-type TiO₂, in r²SCAN+rVV10, PBEsol, the LDA and HSE06: 3 changes are off by 169%, 287%, 240% and 305% of their mean size (mark 50%); the sign is right in 0, 0, 0 and 0 of 3 (mark 100%). That misses.", "Every method here puts undoped anatase, brookite and α-PbO₂-type TiO₂ below rutile, though all three are measured to lie above it.", "In four cases, finer k-meshes moved these energies by up to 1.5 meV per formula unit (6% of that difference), and HSE06's by up to 4 meV (1% of that one).", "A doped cell is one arrangement, and not an average over them. So the arrangement, and the cell's shape, can decide the sign of a change, and of a trend with the share.", "The learned potential slightly favours polar forms. Of the first 135 cells that were searched again from another seed, two ended lower, by 1 and 4 meV per formula unit. "], "the anatase phase's energy over the rutile one's, in meV per formula unit": {"r²SCAN+rVV10": -11.6, "PBEsol": -69.0, "LDA": -43.5, "HSE06": -100.6, "methods_agree_on_the_sign": "yes"}, "the α-PbO₂-type phase's energy over the rutile one's, in meV per formula unit": {"r²SCAN+rVV10": -24.4, "PBEsol": -20.0, "LDA": -28.5, "HSE06": -5.1, "methods_agree_on_the_sign": "yes"}, "changes": {"from": "rutile TiO₂, stress-free", "the anatase phase's energy over the rutile one's, in meV per formula unit": {"r²SCAN+rVV10": -7.3, "PBEsol": -6.2, "LDA": -8.9, "HSE06": -9.3, "methods_agree_on_the_sign": "yes"}, "the α-PbO₂-type phase's energy over the rutile one's, in meV per formula unit": {"r²SCAN+rVV10": 2.2, "PBEsol": 2.4, "LDA": 0.0, "HSE06": 1.1, "methods_agree_on_the_sign": "too close to tell"}}, "each_phase_in_r²SCAN+rVV10": {"rutile": {"space_group": "Cm", "a_b_c_A": [4.615, 4.615, 2.978], "volume_per_formula_unit_A3": 31.72, "mean_bond_A_and_coordination": {"Ti": [1.96, 5.8], "Ta": [1.978, 6.0]}, "framework's_bonds": {"ideal": 48, "lost": 0, "new": 0}, "largest_shift_from_an_ideal_site_A": 0.11, "HSE06_gap_eV": 3.19}, "anatase": {"space_group": "Cm", "a_b_c_A": [3.815, 3.779, 9.612], "volume_per_formula_unit_A3": 34.64, "mean_bond_A_and_coordination": {"Ti": [1.951, 5.9], "Ta": [1.984, 5.9]}, "framework's_bonds": {"ideal": 48, "lost": 0, "new": 0}, "largest_shift_from_an_ideal_site_A": 0.08, "HSE06_gap_eV": 2.76}, "α-PbO₂-type": {"space_group": "P1", "a_b_c_A": [4.566, 5.531, 4.917], "volume_per_formula_unit_A3": 31.04, "mean_bond_A_and_coordination": {"Ti": [1.947, 5.5], "Ta": [1.985, 5.7]}, "framework's_bonds": {"ideal": 48, "lost": 0, "new": 0}, "largest_shift_from_an_ideal_site_A": 0.09, "HSE06_gap_eV": 3.54}}, "run_times": ["a search with the learned potential PET-MAD, 3 runs (24 atoms): 82 to 200 s each on 16 vCPUs (AMD EPYC).", "a search with the learned potential PET-MAD, 3 runs (24 atoms): 110 to 247 s each on 32 vCPUs (AMD EPYC).", "PBEsol relaxation in VASP, 21 runs (24 atoms): 70 to 1,044 s each on 16 vCPUs (AMD EPYC, Intel Xeon).", "PBEsol forces on displaced atoms in VASP, 12 runs (24 atoms): 905 to 1,219 s each on 16 vCPUs (AMD EPYC, Intel Xeon).", "r²SCAN+rVV10 relaxation in VASP, 4 runs (24 atoms): 419 to 1,440 s each on 16 vCPUs (AMD EPYC, Intel Xeon).", "PBEsol permittivity and Born charges by perturbation theory in VASP, 3 runs (24 atoms): 787 to 966 s each on 16 vCPUs (AMD EPYC, Intel Xeon).", "r²SCAN+rVV10 forces on displaced atoms in VASP, 9 runs (24 atoms): 443 to 894 s each on 16 vCPUs (AMD EPYC, Intel Xeon).", "r²SCAN+rVV10 relaxation under constant forces in VASP, 4 runs (24 atoms): 881 to 1,526 s each on 16 vCPUs (AMD EPYC, Intel Xeon).", "r²SCAN+rVV10 levels on a fine mesh in VASP (24 atoms): 395 s on 16 vCPUs (Intel Xeon).", "PBEsol relaxation under constant forces in VASP, 2 runs (24 atoms): 512 to 524 s each on 16 vCPUs (AMD EPYC).", "PBEsol levels on a fine mesh in VASP, 4 runs (24 atoms): 264 to 430 s each on 16 vCPUs (AMD EPYC, Intel Xeon).", "LDA relaxation in VASP, 3 runs (24 atoms): 108 to 427 s each on 16 vCPUs (AMD EPYC, Intel Xeon).", "LDA forces on displaced atoms in VASP, 4 runs (24 atoms): 163 to 1,025 s each on 16 vCPUs (AMD EPYC, Intel Xeon).", "LDA permittivity and Born charges by perturbation theory in VASP (24 atoms): 1,157 s on 16 vCPUs (AMD EPYC).", "LDA relaxation under constant forces in VASP, 2 runs (24 atoms): 374 to 444 s each on 16 vCPUs (AMD EPYC).", "LDA levels on a fine mesh in VASP (24 atoms): 349 s on 16 vCPUs (AMD EPYC).", "HSE06 single point in VASP, 3 runs (24 atoms): 902 to 998 s each on 32 vCPUs (AMD EPYC, Intel Xeon).", "dielectric-dependent hybrid single point in VASP (24 atoms): 642 s on 32 vCPUs (Intel Xeon)."]}